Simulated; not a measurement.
{"formula": "Na3Ni(CO3)(PO4)", "space_group": "P2_1/m", "property": "effective masses", "method": {"name": "r²SCAN+U without spin–orbit coupling or phonons, as the bare bands' conductivity masses, averaged over each edge's carriers at 300 K", "program": "The DFT code and BoltzTraP2 26.3.1"}, "notes": ["A carrier's mass is the harmonic mean over directions.", "The distance to the next band is the least at one k-point, among the states within 0.1 eV of the edge.", "The masses are averaged over magnetic domains.", "The moments are held in their order, which a real crystal may have lost at 300 K. Another order, even of nearly the same energy, can halve or double a heavy mass.", "Values are capped at 50 mₑ. A heavier mass is only rough, and the interpolation's noise can make it far too light.", "These masses can depend strongly on the U, and with the same U two codes differed by a quarter in one of our tests. Real carriers in such a crystal may hop as small polarons, which are left out.", "The remaining notes are on the crystal's structure and ground state.", "In our tests on oxides of divalent Mn or Ni, the gap in r²SCAN with a U was mostly too narrow, by up to 1.8 eV.", "r²SCAN+U can choose the wrong magnetic order, or give one to a crystal that really has none."], "caution": "Some of these results are doubtful; see the notes after them.", "values": {"electron_mass_mₑ": "over 50", "electron_masses_by_direction_mₑ": {"at 11° from a": "over 50", "along b": "over 50", "at 11° from the normal to the ab plane": "over 50"}, "electron_density_of_states_mass_mₑ": 25, "effective_density_of_conduction_states_at_300_K_per_cm3": 3.1e+21, "distance_to_the_next_conduction_band_of_its_spin_eV": 0.02, "hole_mass_mₑ": 23, "hole_masses_by_direction_mₑ": {"normal to the bc plane": 12, "along b": 30, "along c": "over 50"}, "hole_density_of_states_mass_mₑ": 14, "effective_density_of_valence_states_at_300_K_per_cm3": 1.3e+21, "distance_to_the_next_valence_band_of_its_spin_eV": 0.0}, "structure": {"cell": {"a": 5.097, "b": 6.578, "c": 8.819, "beta": 90.73}, "sites": [["Na", "2e", 0.232, 0.25, 0.0817], ["Na", "4f", 0.2509, 0.5049, 0.7315], ["Ni", "2e", 0.7803, 0.25, 0.6512], ["C", "2e", 0.7249, 0.25, 0.9368], ["P", "2e", 0.2918, 0.25, 0.4152], ["O", "2e", 0.1485, 0.25, 0.5667], ["O", "2e", 0.5176, 0.25, 0.8514], ["O", "2e", 0.5916, 0.25, 0.4474], ["O", "2e", 0.7088, 0.25, 0.0814], ["O", "2e", 0.9506, 0.25, 0.8719], ["O", "4f", 0.2199, 0.0631, 0.3168]], "relaxed_in": "r²SCAN+U (U = 2.4 eV on Ni)", "starting_structure": "a calculated one from the Materials Project"}, "ground_state": {"method": "r²SCAN+U", "program": "dft", "energy_above_hull_meV_per_atom": 0, "magnetic_order": "antiferromagnetic"}, "notes_on_the_results": {"notes": ["Electrons: 370 mₑ at 11° from a, 420 along b and 550 at 11° from the normal to the ab plane, with a harmonic mean of 440. Their density-of-states mass, with all bands and valleys, is 24.7 mₑ. At the edge's own wavevector, the next band of its spin lies 0.04 eV higher. Among the states within 0.1 eV of the edge, that vertical distance falls to about 0.02 eV.", "Holes: 11.8 mₑ normal to the bc plane, 29.6 along b and 84 along c, with a harmonic mean of 23.0. Their density-of-states mass, with all bands and valleys, is 14.0 mₑ. At the edge's own wavevector, the next band of its spin lies 0.07 eV lower. Among the states within 0.1 eV of the edge, that vertical distance falls to zero.", "The magnetic cell is twice as large as the crystal's primitive cell. That folds the bands, so the next band can be the same one, brought from another wavevector.", "The remaining notes are on the crystal's structure and ground state.", "Learned potentials relaxed some other structures of this formula and put them higher, and DFT didn't calculate them, so one may still be lower."], "on_the_method": {"known_error": "We have no test on magnets or on bands as narrow as its electrons' and holes', whose masses depend strongly on the functional and the U, and whose real carriers often hop as small polarons."}}, "run_times": {"this_property": ["r²SCAN+U single point with band energies, 7 runs (52 atoms, 72 k-points, spin-polarised): from 52 s (bands at 2 k-points) to 4.1 min (bands at 229 k-points) on 16 vCPUs (AMD EPYC), summing to 20 min.", "BoltzTraP2, band interpolation and Boltzmann transport (52 atoms, 24 bands, 243 irreducible k-points): 5 s on 4 vCPUs (Intel Xeon).", "Together these used 5.3 vCPU-hours."]}}